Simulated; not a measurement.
{"formula": "Pb2ZnO2Br2", "space_group": "C2/m", "property": "electric field gradients and quadrupole couplings", "method": {"name": "r²SCAN+rVV10", "program": "dft", "known_error": "In our tests on 74 crystals, 83 quadrupole couplings of various elements lay typically 10% from the measured ones, and within 25% four times in five, though small ones can be far off."}, "notes": ["The gradients are for atoms at rest. Vzz is the tensor's principal value of largest size. A coupling is the size of eQVzz/h, for the isotope's tabulated quadrupole moment Q (Stone, IAEA, INDC(NDS)-0833, 2021).", "Spin–orbit coupling is left out, which can move the gradients at and beside Pb. In our tests it moved some heavy elements' by next to nothing, and Bi's in Bi₂Se₃ by over half.", "We haven't compared a gradient at Pb with measurement, so the known error doesn't cover it.", "The remaining notes are on the crystal's structure and ground state.", "The gap in r²SCAN+rVV10 is typically 20 to 30% too narrow, by our tests.", "With spin–orbit coupling a gap in r²SCAN+rVV10 is usually too narrow, so it needn't be nearer the real one than the gap without."], "values": {"sites": {"Pb": {"Vzz_1e21_V_per_m2": -23.2, "asymmetry": 0.79}, "Zn": {"Vzz_1e21_V_per_m2": -16.0, "asymmetry": 0.07, "isotope": "67Zn", "quadrupole_coupling_size_MHz": 47.3, "highest_NQR_line_MHz": 14.2}, "O": {"Vzz_1e21_V_per_m2": 2.9, "asymmetry": 0.57, "isotope": "17O", "quadrupole_coupling_size_MHz": 1.79, "highest_NQR_line_MHz": 0.509}, "Br": {"Vzz_1e21_V_per_m2": 5.14, "asymmetry": 0.02, "Vzz_axis": "at 53° to its shortest bond (to Zn)", "isotope": "79Br", "quadrupole_coupling_size_MHz": 38.4, "highest_NQR_line_MHz": 19.2}}}, "structure": {"cell": {"a": 11.595, "b": 3.871, "c": 7.792, "beta": 121.82}, "sites": [["Pb", "4i", 0.19, 0, 0.7668], ["Zn", "2a", 0, 0, 0], ["O", "4i", 0.1799, 0, 0.0595], ["Br", "4i", 0.4344, 0, 0.6947]], "relaxed_in": "r²SCAN+rVV10", "starting_structure": "a calculated one from the Alexandria database"}, "ground_state": {"method": "r²SCAN+rVV10", "program": "dft", "energy_above_hull_meV_per_atom": 17, "magnetic_order": "none"}, "notes_on_the_results": {"notes": ["By Löwdin's projections, Br's p orbital along the axis of Vzz holds 1.81 electrons, and the two across it 1.85 each on average. These counts move charge from anions to cations, so they compare only between sites with like neighbours, and to about 0.03 electron. In our tests an imbalance of under 0.2 electron followed the gradient poorly."]}, "run_times": {"this_property": ["r²SCAN+rVV10 single point with electric field gradients (7 atoms, 288 k-points): 24 s on 4 vCPUs (Intel Xeon).", "r²SCAN+rVV10 single point (7 atoms, 288 k-points): 24 s on 4 vCPUs (Intel Xeon).", "Together these used 3.2 vCPU-minutes."]}}